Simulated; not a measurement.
{"material": "amorphous Ge₂₄In₂₀Te₅₆", "nominal_atomic_percent": {"Ge": 24.0, "In": 20.0, "Te": 56.0}, "how_its_cells_were_made": "A learned potential (a NEP) cooled 6 melts of about 100 atoms (starting temperature 1200 K) at 0.7 to 2.1 K/ps, under 0.3 GPa, and another, PET-MAD, annealed them. VASP, in r²SCAN+rVV10 without spin, then relaxed each glass's atoms and volume at 0 K. The melts were cooled under a load, which was chosen to bring six trial glasses near their measured densities. So fast a quench leaves more disorder than a real glass has, and the composition may really crystallise or unmix.", "cell": "Number 6 of 6. One cell's values scatter about the glass's.", "atoms_in_the_cell": {"Ge": 24, "In": 20, "Te": 56}, "structure": {"method": "A learned potential's quench, last relaxed in r²SCAN+rVV10 by our DFT code.", "cubic_cell_side_angstrom": 14.782, "positions_angstrom": {"Ge": [[0.31, 7.01, 12.69], [11.86, 11.9, 12.64], [0.71, 6.36, 6.88], [1.57, 6.68, 9.21], [7.63, 2.85, 10.92], [6.46, 6.81, 12.05], [3.74, 4.25, 11.53], [6.93, 13.94, 2.94], [11.64, 6.56, 4.83], [14.1, 3.68, 5.76], [4.95, 5.24, 7.68], [6.97, 2.14, 0.6], [7.67, 5.73, 0.32], [1.24, 13.1, 8.76], [2.59, 13.36, 4.97], [1.84, 7.47, 1.05], [11.43, 9.27, 4.93], [4.49, 9.22, 7.53], [11.32, 0.35, 9.51], [14.0, 0.62, 2.05], [11.31, 1.0, 13.58], [2.79, 9.5, 11.29], [3.54, 14.02, 0.52], [3.33, 1.89, 12.48]], "In": [[4.55, 13.0, 11.35], [10.51, 4.15, 7.49], [6.26, 5.55, 3.76], [13.58, 3.85, 13.6], [11.23, 12.17, 2.46], [8.9, 9.13, 2.18], [3.65, 7.87, 4.15], [12.01, 11.25, 9.05], [5.58, 1.45, 5.21], [8.1, 12.14, 10.13], [7.68, 12.46, 14.47], [3.82, 10.26, 0.12], [11.13, 7.73, 8.58], [0.06, 14.56, 12.54], [10.29, 5.36, 11.59], [1.89, 2.61, 8.49], [6.42, 12.77, 6.96], [13.24, 14.21, 6.13], [13.11, 8.18, 1.71], [14.69, 4.18, 2.13]], "Te": [[6.61, 11.02, 12.26], [2.46, 12.14, 13.29], [0.28, 8.65, 10.41], [2.41, 9.79, 2.56], [1.3, 4.77, 14.55], [13.86, 1.73, 7.68], [10.67, 6.87, 2.25], [9.19, 1.96, 8.69], [5.83, 4.61, 13.62], [5.47, 0.48, 13.09], [6.68, 3.84, 6.05], [2.59, 4.49, 6.36], [11.52, 3.62, 4.9], [14.73, 9.12, 14.43], [12.26, 2.82, 1.13], [10.55, 9.49, 10.71], [6.35, 14.3, 9.36], [9.98, 13.83, 11.65], [2.03, 8.66, 6.36], [13.32, 10.48, 3.4], [8.79, 0.01, 0.99], [14.15, 12.19, 10.68], [6.13, 8.0, 5.45], [1.51, 13.47, 2.59], [13.07, 1.9, 11.63], [14.6, 6.58, 3.51], [8.88, 7.34, 13.36], [12.44, 6.38, 13.24], [3.61, 7.82, 13.63], [10.12, 10.88, 0.12], [13.15, 13.34, 14.56], [3.33, 0.47, 6.64], [9.5, 3.07, 13.06], [0.65, 2.14, 3.9], [3.62, 5.39, 2.83], [5.77, 11.65, 1.55], [7.97, 14.7, 5.44], [6.53, 7.77, 1.6], [9.38, 6.65, 6.63], [1.12, 4.46, 10.69], [11.88, 14.69, 3.67], [4.56, 11.68, 5.11], [7.82, 10.52, 7.9], [2.21, 0.42, 10.55], [3.33, 11.48, 9.13], [4.8, 3.06, 9.31], [4.09, 7.48, 9.69], [7.83, 5.46, 10.01], [5.03, 1.23, 2.43], [9.22, 11.04, 4.25], [1.72, 1.23, 14.49], [0.49, 12.21, 6.21], [10.87, 13.24, 7.45], [13.0, 9.35, 7.16], [8.29, 3.99, 2.32], [12.29, 5.25, 9.42]]}}, "density": {"method": "The volume that VASP's r²SCAN+rVV10 gave after the learned potential's quench.", "known_error": "It was about 4% under the measured density in 32 chalcogenide glasses and films.", "g_per_cm3": 5.75}, "thermal_conductivity": {"method": "Calculated by the harmonic theory of Allen and Feldman, in r²SCAN+rVV10 without spin, by our plane-wave PAW DFT code. That relaxed the cell's atoms again at its volume, to 0.003 eV/Å, and found its force constants by perturbation theory, at 300 eV and Γ. They were interpolated to 4×4×4 wavevectors. The long-ranged forces of the Born charges are left out in this cell, where the filled and empty levels at that k-point, which may be a defect's, lie within 0.5 eV, and the levels there are smeared by 0.05 eV. A mode's diffusivity sums its couplings to the others by the heat flux, and we gave that sum's delta function a Gaussian's standard deviation of 0.32 meV, which is four spacings of the lower half of the modes. The modes have Bose–Einstein statistics, and the structure is frozen at every temperature. Anharmonicity, the long free paths of sound waves, any electrons' heat and a film's interfaces are left out.", "known_error": "It usually reads low, and it failed its check on changes. For about 35 chalcogenide glasses and films at room temperature, it gave a median of about 0.75 of the measured value, and 0.6 to 1.15 for eight in ten. Most bulk selenides read about 0.7, as did Ge₂Sb₂Te₅, the best-measured film, while one laboratory's films and two Te-rich glasses mostly read high. It followed the changes among bulk Ge–Ga–Se glasses, but among like tellurides it did worse than assuming none. Other temperatures are unchecked, and many such glasses soften or crystallise below 600 K.", "at_300_k_w_per_m_k": 0.168, "along_x_y_and_z_at_300_k_w_per_m_k": [0.14, 0.17, 0.194], "by_temperature_w_per_m_k": {"100 K": 0.155, "150 K": 0.162, "200 K": 0.165, "250 K": 0.167, "300 K": 0.168, "400 K": 0.169, "500 K": 0.169, "600 K": 0.169}}, "notes_on_the_results": {"remarks": ["2 of the 6 melts showed Bragg peaks at first, and ended amorphous only when cooled again, faster."]}, "run_times": ["r²SCAN+rVV10 relaxation, perturbation theory and Allen–Feldman sums in our DFT code (100 atoms): 1,029 s on 16 vCPUs (AMD EPYC)."]}